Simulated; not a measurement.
{"material": "amorphous Si₄₉Ga₂₁Te₃₀", "family": "selector and phase-change alloys", "design": {"base": "Si", "second": "Te", "second_percent": 30, "third": "Ga", "third_percent": 21, "fourth": null, "fourth_percent": 0}, "nominal_atomic_percent": {"Ga": 21.0, "Si": 49.0, "Te": 30.0}, "method": "A learned potential (a NEP) cooled 6 melts of about 100 atoms (starting temperature 1200 K) at 0.7 K/ps, under 0.3 GPa, and another, PET-MAD, annealed them. r²SCAN+rVV10 then relaxed each glass's atoms and volume at 0 K. The melts were cooled under a load, which was chosen to bring six trial glasses near their measured densities. So fast a quench leaves more disorder than a real glass has, and the composition may really crystallise or unmix. The cells were relaxed in r²SCAN+rVV10 at one k-point, without spin, first by VASP and then more tightly by our DFT code, which moved a cell's atoms by up to 0.86 Å. The density, the neighbours, the spectrum and HSE06's levels are our DFT code's, of the cells as it left them. The moduli, the formation energy and any dielectric constant are VASP's, of the cells as VASP had left them. A cell counts as relaxed if no force is over 0.15 eV/Å. A learned potential proposes how the ions follow a strain or a field, and directions in which it slides are pinned. That can leave one cell's modulus a fifth too high. The moduli are Voigt's averages, an upper bound. Neighbours are counted within 0.4 Å of the sum of their covalent radii but not across four-membered rings, and their means are over the atoms. The mean bond length averages each kind of bond's median. The formation energy is from the elements' crystals and molecules, whose runs had their own cutoff and k-meshes, with no correction. The electrons' responses are plain r²SCAN's. The spectrum is our DFT code's, of independent electrons on a 2×2×2 mesh, with the empty bands raised by HSE06's shift. Tauc's line is fitted where α is 100,000 to 400,000 per cm. The index is at 1550 nm, from that spectrum alone. The index leaves out the defects' absorption, below the Tauc gap or under 0.25 eV in r²SCAN. From that cut up to the foot of the range of Tauc's fit, or to 0.2 eV above the cut if that is higher, ε₂ is capped by a curve of Tauc's form, (1 − cut/E)², which is scaled to meet the spectrum there, so that ε₂ falls to zero with no step. That shape is a choice. The index's standard error holds the cut and the cap still. A nearly gapless cell's index can be a fifth from the others'. The gap between a cell's HSE06 levels is left out where its gap at Γ in r²SCAN+rVV10 is under 0.25 eV, as such a cell may have a lower state with spin. In plain r²SCAN the mean gap of the cells whose HSE06 gaps are given is 0.59 eV at Γ, but 0.45 eV on the spectrum's mesh, so a gap at Γ can overstate a cell's band gap.", "check_against_measurements": {"summary": "Against measurements on chalcogenide films and glasses, this method's mean error, and its root-mean-square error in a change, were: density 3% low and 4% (32 cases, and 1 with no value); Young's modulus 14% low and 20% (32 cases); index 7% high and 11% (18 cases); dielectric constant κ 4% high and 24% (8 cases, and 2 with no value); Tauc gap 22% low and 29% (27 cases). Over amorphous materials of all sorts, they were 1% high and 2% for 50 bond lengths, and 1% high and 13% for 53 coordination numbers. Between like materials the Tauc gap did no better than predicting no change. There were too few cases to judge dielectric constant κ. No formation energy or thermal conductivity was compared. The check didn't have the cap on the spectrum, or our DFT code's relaxation, spectra and levels, so the errors with those are untested.", "properties": {"density": {"bar": "met", "least_change_taken_as_resolved": "10%"}, "Young's modulus": {"bar": "missed, with an error in a change of 20%, against a bar of 13% and 44% for predicting no change", "least_change_taken_as_resolved": "22%"}, "refractive index": {"bar": "missed, with an error in a change of 11%, against a bar of 3.5% and 22% for predicting no change", "least_change_taken_as_resolved": "13%"}, "mean bond length": {"bar": "missed, with an error in a change of 2.7% among films, against a bar of 2% and 22% for predicting no change", "least_change_taken_as_resolved": "4%"}, "mean coordination number": {"bar": "missed, with an error in a change of 13% (15% among films), against a bar of 10% and 69% for predicting no change", "least_change_taken_as_resolved": "17%"}}, "failed": {"Tauc gap, between like materials": "an error in a change of 29%, against a bar of 9% and 24% for predicting no change"}}, "density_g_per_cm3": {"mean": 4.202, "standard_error": 0.041, "cells": 6}, "youngs_modulus_gpa": null, "refractive_index": {"mean": 3.639, "standard_error": 0.052, "cells": 6}, "static_dielectric_constant": {"mean": 16.565, "standard_error": 0.191, "cells": 2}, "tauc_gap_ev": {"mean": 0.949, "standard_error": 0.061, "cells": 6}, "mean_coordination": {"mean": 3.55, "standard_error": 0.017, "cells": 6}, "mean_bond_length_angstrom": {"mean": 2.493, "standard_error": 0.006, "cells": 6}, "formation_energy_ev_per_atom": {"mean": 0.03, "standard_error": 0.01, "cells": 6}, "reuss_lower_bound_on_youngs_modulus_gpa": null, "neighbours": {"Ga": {"Ga": {"number": 0.111, "median_distance_angstrom": 2.452}, "Si": {"number": 1.746, "median_distance_angstrom": 2.418}, "Te": {"number": 2.04, "median_distance_angstrom": 2.694}}, "Si": {"Ga": {"number": 0.748, "median_distance_angstrom": 2.418}, "Si": {"number": 2.599, "median_distance_angstrom": 2.353}, "Te": {"number": 0.65, "median_distance_angstrom": 2.571}}, "Te": {"Ga": {"number": 1.428, "median_distance_angstrom": 2.694}, "Si": {"number": 1.061, "median_distance_angstrom": 2.571}, "Te": {"number": 0.089, "median_distance_angstrom": 2.936}}}, "spectrum": {"note": "Near and below the gap it includes the defect states that so fast a quench leaves. There one cell's transition can dominate, and so coarse a mesh can exaggerate it. Points that those lowest transitions dominate are left out.", "photon_energy_ev": [0.9, 1.4, 1.9, 2.4, 2.9, 3.4, 3.9], "epsilon_2": [3.843, 3.786, 6.101, 8.995, 12.273, 15.278, 16.953]}, "each_cells_hse06_gap_between_levels_at_gamma_ev": [null, 1.139, 0.839, 0.695, null, null], "hse06_shift_of_the_spectrum_ev": 0.307, "each_cells_refractive_index": [3.754, 3.637, 3.754, 3.682, 3.41, 3.587], "notes_on_the_results": {"why_null": "Values of youngs_modulus_gpa and reuss_lower_bound_on_youngs_modulus_gpa that aren't known to be sound are left out.", "remarks": ["Cell 1 gave no response to a field. As VASP had left it, its gap in r²SCAN is under 0.25 eV, which is too narrow for a finite field.", "Cell 3 gave no response to a field. As VASP had left it, its gap in r²SCAN is under 0.25 eV on the spectrum's finer mesh, which is too narrow for a finite field, and its response is left out.", "HSE06's highest filled and lowest empty levels at Γ may be a defect's.", "HSE06's shift is how much further apart it puts the six levels on each side of the gap, on average, than r²SCAN does.", "Tauc's line is fitted to the cells' mean r²SCAN spectrum of independent electrons, raised by HSE06's shift, where α is 100,000 to 400,000 cm⁻¹.", "The cells that have a spectrum have a mean density of 4.202 g/cm³.", "The index depends on the place and the shape of its cut. With a linear ramp from 0.2 eV below the cut to 0.2 eV above it, in place of the cap, it would be 3.850."]}, "run_times": ["melt and quench on a learned NEP in LAMMPS, and an anneal on PET-MAD-S 1.6, 6 runs (96 to 104 atoms): 1,463 to 1,993 s each on 4 vCPUs (AMD EPYC).", "r²SCAN+rVV10 relaxation in our DFT code, 6 runs (96 to 104 atoms): 33 to 83 s each on 8 vCPUs (AMD EPYC).", "r²SCAN optical spectrum and HSE06 levels in our DFT code, 6 runs (96 to 104 atoms): 63 to 330 s each on 16 vCPUs (AMD EPYC, Intel Xeon)."]}